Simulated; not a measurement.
{"formula": "Ta2CN", "space_group": "P4/mmm", "property": "Bader charges", "method": {"name": "r²SCAN, with Bader's analysis of the density", "program": "our DFT code", "known_error": "In our tests on over 100 crystals, our DFT code's and VASP's mean charges of an element differed by 0.01 e in the median, and by about 0.3 e at most, in perchlorates, where our DFT code's match a calculation with all the electrons."}, "notes": ["A Bader charge is not an oxidation state: in a salt it's usually smaller, and in an alloy it also counts how the atoms share the space.", "Our own script averages the atoms' charges, and gives any maximum of the density on a bond between two like atoms of a non-metal or metalloid to those atoms.", "Electrons between the atoms, as in an electride, count as an atom's unless the density has a maximum there.", "The values leave out spin–orbit coupling."], "structure": {"cell": {"a": 3.129, "c": 4.434}, "sites": [["Ta", "1a", 0, 0, 0], ["Ta", "1d", 0.5, 0.5, 0.5], ["C", "1b", 0, 0, 0.5], ["N", "1c", 0.5, 0.5, 0]], "relaxed_in": "r²SCAN", "starting_structure": "an ordered model of a disordered alloy, made by putting other elements into a structure from the Materials Project or the Crystallography Open Database and relaxing it with the learned potential PET-OMat"}, "values": {"mean_charges_e": {"Ta": 1.98, "C": -2.07, "N": -1.9}, "mean_basin_volumes_Å3": {"Ta": 10.8, "C": 11.4, "N": 10.4}}, "ground_state": {"method": "r²SCAN", "program": "our DFT code", "energy_above_hull_meV_per_atom": 178, "magnetic_order": "none"}, "notes_on_the_results": {"notes": ["The remaining notes are on the crystal's structure and ground state.", "Another structure of this formula, one from the Materials Project in space group I4_1/amd, lies 20 meV per atom below the crystal."]}, "run_times": {"this_property": ["Our DFT code, r²SCAN single point with Bader charges (4 atoms, 4,840 k-points): 14 s on 4 vCPUs (AMD EPYC)."]}}